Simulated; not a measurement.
{"formula": "SrPdAs", "space_group": "P6_3/mmc", "property": "relaxed structure and formation energy", "method": {"name": "r²SCAN", "program": "dft", "known_error": "On compounds other than oxides and halides in our tests, it missed measured formation enthalpies by 0.06 eV per atom and volumes by 1.6% on average. Its competing phases and elements may have used any of our builds. Put on one zero, their energies agreed within 0.13 meV per atom in nine of ten, but about one magnetic run in fifty ended in another state."}, "notes": ["A learned potential took the relaxation's first steps, and DFT finished it. No distortion of lower symmetry was looked for, except any that an order of spins or orbitals brings, so the crystal may be unstable against one.", "The hull is built from a list of measured and predicted phases of these elements, in the same method. Most of those were relaxed by a learned potential and then loosely by DFT, which in a few left the potential's cell as it was.", "In our tests the cohesive energies of 22 transition metals missed by 0.4 eV per atom on average, and a compound carries its elements' errors in proportion.", "The states at the Fermi level are averaged over about 0.1 eV.", "The formation energy is relative to fcc Sr (ferromagnetic in r²SCAN, unlike the real metal; the moments lower that metal by about 8 meV per Sr atom), fcc Pd (ferromagnetic in r²SCAN, unlike the real metal; the moments lower that metal by about 10 meV per Pd atom) and black As (not its usual form)."], "structure": {"cell": {"a": 4.284, "c": 8.954}, "sites": [["Sr", "2a", 0, 0, 0], ["Pd", "2c", "1/3", "2/3", 0.25], ["As", "2d", "1/3", "2/3", 0.75]], "relaxed_in": "r²SCAN", "before_relaxation": {"source": "a calculated one from the Materials Project", "space_group": "P6_3/mmc", "cell": {"a": 4.294, "c": 8.926}, "sites": [["Sr", "2a", 0, 0, 0], ["Pd", "2c", "1/3", "2/3", 0.25], ["As", "2d", "1/3", "2/3", 0.75]]}}, "values": {"formation_energy_eV_per_atom": -1.078, "energy_above_hull_meV_per_atom": 0, "cohesive_energy_eV_per_atom": 4.0, "band_gap_eV": 0.0, "states_at_fermi_level_per_eV_per_atom": 0.6, "unenhanced_sommerfeld_coefficient_mJ_per_K2_per_mol_of_atoms": 1.41, "density_g_per_cm3": 6.28, "volume_Å3_per_atom": 23.72, "magnetic_order": "none", "dimensions_of_bonding": 3, "is_polar": false, "nearest_neighbours_Å": {"Pd–As": 2.47, "Sr–Pd": 3.34}, "neighbours": {"Sr": "6 Pd at 3.34 Å and 6 As at 3.34 Å [SrAs₆ octahedron, angles 80 to 100°]", "Pd": "3 As at 2.47 Å and 6 Sr at 3.34 Å [PdAs₃ trigonal plane]", "As": "3 Pd at 2.47 Å and 6 Sr at 3.34 Å"}, "lowest_mixture_of_other_formulas": [{"formula": "Sr4Pd5As5", "space_group": "Cmcm", "share_of_atoms": 0.622, "formation_energy_eV_per_atom": -1.011, "structure_is_by_analogy": true}, {"formula": "Sr3PdAs2", "space_group": "Pnma", "share_of_atoms": 0.267, "formation_energy_eV_per_atom": -1.19, "structure_is_from": "Alexandria"}, {"formula": "SrPd3As", "space_group": "I4_1md", "share_of_atoms": 0.111, "formation_energy_eV_per_atom": -0.761, "structure_is_by_analogy": true}], "energy_above_that_mixture_meV_per_atom": -47}, "notes_on_the_results": {"notes": ["Through its 6 As, Sr shares faces with 2 Sr, edges with 6 Sr and 6 Pd, and corners with 12 Sr (Sr–As–Sr 136°) and 6 Pd. Through its 3 As, Pd shares edges with 6 Sr, and corners with 6 Sr and 6 Pd (Pd–As–Pd 120°).", "Another structure of this formula, one from OQMD in space group I4_1md, lies 3 meV per atom below the crystal, which counts as a tie, and has nearly the same volume.", "The relaxed crystal is itself among the listed phases, one from the Materials Project, and the Materials Project or the COD lists a sample in its space group.", "No lower state came from starting with parallel spins."]}, "run_times": {"relaxation_and_ground_state": ["r²SCAN single point, 5 runs (6 atoms): from 4 s (256 k-points, light settings) to 11 s (864 k-points) on 4 vCPUs, summing to 40 s.", "r²SCAN relaxation, 2 runs (6 atoms, 4 steps): 14 s (864 k-points) and 15 s (405 k-points) on 4 vCPUs.", "r²SCAN single point with band energies (6 atoms, 405 k-points, bands at 147 k-points): 21 s on 4 vCPUs (Intel Xeon 6975P-C).", "Together these used 6.0 vCPU-minutes."]}}